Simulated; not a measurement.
{"formula": "Ca2Rh2CuSi3", "space_group": "Amm2", "property": "electric field gradients and quadrupole couplings", "method": {"name": "r²SCAN", "program": "dft", "known_error": "In our tests on 74 crystals, 83 quadrupole couplings of various elements lay typically 10% from the measured ones, and within 25% four times in five, though small ones can be far off."}, "notes": ["The gradients are for atoms at rest. Vzz is the tensor's principal value of largest size. A coupling is the size of eQVzz/h, for the isotope's tabulated quadrupole moment Q (Stone, IAEA, INDC(NDS)-0833, 2021). A site's number counts its element's sites in the structure's order."], "structure": {"cell": {"a": 4.096, "b": 4.158, "c": 16.534}, "sites": [["Ca", "2a", 0, 0, 0], ["Ca", "2b", 0.5, 0, 0.2022], ["Rh", "2a", 0, 0, 0.3499], ["Rh", "2b", 0.5, 0, 0.8516], ["Cu", "2a", 0, 0, 0.6354], ["Si", "2a", 0, 0, 0.7778], ["Si", "2b", 0.5, 0, 0.4246], ["Si", "2b", 0.5, 0, 0.569]], "relaxed_in": "r²SCAN", "starting_structure": "a calculated one, made by putting other elements into a structure from the Materials Project or the Crystallography Open Database and relaxing it with the learned potential PET-OMat"}, "values": {"sites": {"Ca1": {"Vzz_1e21_V_per_m2": -0.39, "asymmetry": 0.76, "isotope": "43Ca", "quadrupole_coupling_size_MHz": 0.382, "highest_NQR_line_MHz": 0.077}, "Ca2": {"Vzz_1e21_V_per_m2": 1.14, "asymmetry": 0.43, "isotope": "43Ca", "quadrupole_coupling_size_MHz": 1.13, "highest_NQR_line_MHz": 0.238}, "Rh1": {"Vzz_1e21_V_per_m2": 3.13, "asymmetry": 0.12}, "Rh2": {"Vzz_1e21_V_per_m2": 2.24, "asymmetry": 0.46}, "Cu": {"Vzz_1e21_V_per_m2": 6.7, "asymmetry": 0.79, "Vzz_axis": "along b", "isotope": "63Cu", "quadrupole_coupling_size_MHz": 35.6, "highest_NQR_line_MHz": 19.6}, "Si1": {"Vzz_1e21_V_per_m2": -1.22, "asymmetry": 0.25}, "Si2": {"Vzz_1e21_V_per_m2": 0.4, "asymmetry": 0.52}, "Si3": {"Vzz_1e21_V_per_m2": 2.77, "asymmetry": 0.46}}}, "ground_state": {"method": "r²SCAN", "program": "dft", "energy_above_hull_meV_per_atom": 0, "magnetic_order": "none"}, "notes_on_the_results": {"notes": ["By Löwdin's projections, Cu's d orbitals hold 9.71 electrons, and dxy + dx²−y² − (dxz + dyz)/2 − dz² is −0.06, with z along the axis of Vzz. These counts move charge from anions to cations, so they compare only between sites with like neighbours, and to about 0.03 electron. A positive imbalance makes Vzz more positive, but uneven p orbitals, which aren't counted, often outweigh it.", "At Ca1, Ca2, Rh1, Rh2, Si1, Si2 and Si3, a coarser mesh of k-points may change the gradient by up to a quarter, or by 0.04 × 10²¹ V/m² where it is small."]}, "run_times": {"this_property": ["r²SCAN single point with electric field gradients, 2 runs (8 atoms): 18 s (1,404 k-points) and 39 s (2,816 k-points) on 16 vCPUs (AMD EPYC).", "r²SCAN single point (8 atoms, 576 k-points): 41 s on 4 vCPUs (AMD EPYC).", "Together these used 18 vCPU-minutes."]}}